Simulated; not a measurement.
{"formula": "AgSnO(PO4)", "space_group": "C2/c", "property": "refractive index and optical absorption", "method": {"name": "r²SCAN by independent particles, moved to HSE06's gap, without excitons, local fields, phonons or spin–orbit coupling", "program": "dft", "known_error": "In our tests on 54 crystals with direct gaps over 1.2 eV, it missed the refractive index measured below the gap by 3% on average, while Abbe numbers were about a quarter too high, and absorption near the edge was often only half the measured."}, "notes": ["The onsets share the error of HSE06's gap. In our tests on 80 compounds of Cu or Ag, HSE06 missed the measured gap by 0.35 eV on average, and was usually too narrow.", "The remaining notes are on the crystal's structure and ground state.", "r²SCAN puts Cu's and Ag's filled d levels too high, so such a compound's gap is typically 0.8 to 1.5 eV too narrow, and can close."], "caution": "Some of these results are doubtful; see the notes after them.", "values": {"refractive_index_at_long_wavelengths": 1.8, "electronic_permittivity": 3.25, "refractive_index_at_589_nm": 1.83, "refractive_index_at_589_nm_by_polarisation": {"nearly perpendicular to the bc plane": 1.8, "at 5° from c": 1.83, "along b": 1.85}, "birefringence_at_long_wavelengths": 0.045, "birefringence_at_589_nm": 0.048, "abbe_number": 46, "onset_of_direct_absorption_at_1_per_μm_eV": 4.13, "onset_above_band_gap_eV": 0.93, "onset_of_direct_absorption_at_10_per_μm_eV": 6.27, "direct_absorption_at_589_nm_per_μm": 0, "efficiency_of_an_ideal_solar_cell_0.5_μm_thick_by_direct_absorption_percent": 0.5}, "structure": {"cell": {"a": 6.944, "b": 8.795, "c": 7.253, "beta": 116.1}, "sites": [["Ag", "4e", 0, 0.3363, 0.25], ["Sn", "4a", 0, 0, 0], ["P", "4e", 0, 0.6818, 0.25], ["O", "4e", 0, 0.0827, 0.25], ["O", "8f", 0.0905, 0.2173, 0.6317], ["O", "8f", 0.1779, 0.4233, 0.9006]], "relaxed_in": "r²SCAN", "starting_structure": "a calculated one from the Alexandria database"}, "ground_state": {"method": "r²SCAN", "program": "dft", "energy_above_hull_meV_per_atom": 30, "magnetic_order": "none"}, "notes_on_the_results": {"notes": ["Every transition is moved up by 1.26 eV, which makes the least direct gap 3.34 eV, as in HSE06. The band gap in HSE06 is 3.19 eV, and without phonons nothing is absorbed between the two.", "The transition across r²SCAN's least direct gap, at Γ, is forbidden or nearly so: its Kane energy 2|p|²/m is under 0.01 eV. The first transition at that point whose mean Kane energy is 1 eV or more lies 2.84 eV higher.", "Direct absorption that is under 1 per μm, but can still matter in a thick piece, begins at the least direct gap of 3.34 eV.", "Some polarisation reaches 1 per μm at 3.81 eV, and at 4.85 eV all of them do, a spread of 1.04 eV. The first polarisation lies along b and the last at 5° from c, 90° apart.", "Sunlight (AM1.5G) offers 1.1 mA/cm² above the band gap of 3.19 eV, of which a film 500 nm thick on a mirror, with no reflection at its front, absorbs 0.2 by direct transitions. With only the radiative loss of a perfect absorber with that gap, a film's efficiency would be 0.5%.", "Spin–orbit coupling, which is left out, narrows the least direct gap by 0.07 eV, and may move the onsets by as much."]}, "run_times": {"this_property": ["HSE06 single point with band energies (16 atoms, 48 k-points, bands at 4 k-points): 29 s on 16 vCPUs (AMD EPYC).", "r²SCAN single point with independent-particle optics, 2 runs (16 atoms, 100 k-points): 22 s (1 k-point for the optics, 23 empty bands) and 5.9 min (45 empty bands) on 4 vCPUs (AMD EPYC).", "Together these used 33 vCPU-minutes."]}}